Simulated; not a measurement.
{"formula": "HfPd3", "space_group": "P6_3/mmc", "property": "orbital make-up of the electronic states", "method": {"name": "r²SCAN, with Löwdin's projections of the states", "program": "our DFT code", "known_error": "In our tests on 61 crystals, our DFT code and VASP agreed within 0.05 eV on a centre and 1 point on a share nine times in ten, but another choice of orbitals often changes a share by 10 to 60% of itself, and typically moves a centre by 0.1 eV, or by 0.3 for an early metal's d and 0.7 for a metal's p."}, "notes": ["Our DFT code projects the states on free atoms' orbitals, made orthogonal by Löwdin's method, and our own script averages over energy, so counts and shares are approximate.", "A shell's centre is the mean energy of the middle 80% of its filled states, over all its element's atoms, and its marks are the means around their 10% and 90% points. Its count includes its share of the bonds, so a formally empty shell has one too.", "Energies are from the Fermi level, and states are counted down to −12 eV, or −17 for Hf 5d. A shell may have gaps between its marks, so its centre is a mean and needn't be a level. Weight in a distant band can pull a mark far out, and the centre too.", "Densities of states are of both spins, and are converged to about 5%, except beside narrow peaks and in dips. Those at the Fermi level are averaged over about 0.1 eV, so beside a steep edge they take in its tail.", "These states are calculated without spin–orbit coupling, which would split Hf 5d."], "caution": "Some of these results are doubtful; see the notes after them.", "structure": {"cell": {"a": 5.62, "c": 9.228}, "sites": [["Hf", "2a", 0, 0, 0], ["Hf", "2c", "1/3", "2/3", 0.25], ["Pd", "6g", 0.5, 0, 0], ["Pd", "6h", 0.8309, 0.6618, 0.25]], "relaxed_in": "r²SCAN", "starting_structure": "a measured one from the Crystallography Open Database"}, "values": {"filled_shells": {"Hf 5d": {"electrons_per_atom": 2.7, "centre_eV": -3.6, "lower_mark_eV": -5.7, "upper_mark_eV": -1.2}, "Pd 4d": {"electrons_per_atom": 9.3, "centre_eV": -3.68, "lower_mark_eV": -5.5, "upper_mark_eV": -1.8}}, "states_at_the_fermi_level_per_eV_per_atom": 0.15, "mean_states_per_eV_per_atom_in_ranges_from_the_fermi_level": {"−1.5 to 0 eV": 0.48, "−0.3 to 0 eV": 0.12, "0 to 0.3 eV": 0.17, "0 to 1.5 eV": 0.67}, "shares_at_the_fermi_level_percent": {"Hf 5d": 30, "Pd 4d": 29, "the rest": 41}, "states_at_the_fermi_level_per_eV_per_atom_of_its_element": {"Hf 5d": 0.18, "Pd 4d": 0.058}}, "ground_state": {"method": "r²SCAN", "program": "our DFT code", "energy_above_hull_meV_per_atom": 0, "magnetic_order": "none"}, "notes_on_the_results": {"notes": ["Within 1.5 eV of the Fermi level the density of states, per eV and atom and averaged over about 0.1 eV, is highest (1.70) at +1.20 eV. Within 1.5 eV of the Fermi level it is lowest (0.089) at −0.40 eV.", "The rest of the states lies in shells that aren't named, such as most elements' outer s, or in no orbital, as between the atoms. At the Fermi level it is so large that the named shells are a poor description. Most metals' empty p shells aren't projected on, so their neighbours' counts and shares take in part of that weight."]}, "run_times": {"this_property": ["Our DFT code, r²SCAN single point with density of states (16 atoms, 196 k-points, 1,372-point k-mesh for the density of states): 24 s on 16 vCPUs (AMD EPYC)."]}}